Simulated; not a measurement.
{"formula": "LaPdAu4", "space_group": "F-43m", "property": "Mössbauer parameters", "of": {"nucleus": "197Au"}, "method": {"name": "r²SCAN", "program": "dft", "known_error": "Those of linear gold(I) were 11 to 38% too small, and those of square-planar gold(III) up to 1.9 mm/s off, most of all where the measured one is near zero."}, "notes": ["Spin–orbit coupling is left out, which can move the gradients at and beside Au. In our tests it moved some heavy elements' by next to nothing, and Bi's in Bi₂Se₃ by over half."], "structure": {"cell": {"a": 7.826}, "sites": [["La", "4a", 0, 0, 0], ["Pd", "4c", 0.25, 0.25, 0.25], ["Au", "16e", 0.6242, 0.6242, 0.6242]], "relaxed_in": "r²SCAN", "starting_structure": "a calculated one from the Alexandria database"}, "values": {"sites": {"Au": {"isomer_shift_mm_per_s": null, "quadrupole_splitting_mm_per_s": -2.32, "Vzz_1e21_V_per_m2": -21.9, "asymmetry": 0, "Vzz_axis": "along ⟨111⟩"}}}, "ground_state": {"method": "r²SCAN", "program": "dft", "energy_above_hull_meV_per_atom": 82, "magnetic_order": "none"}, "notes_on_the_results": {"notes": ["The parameters are for atoms at rest. Velocities are for the γ ray of 77.3 keV. The splitting has the sign of eQVzz, for the ground level's tabulated quadrupole moment Q of +547 mb (Stone, IAEA, INDC(NDS)-0833, 2021).", "At Au the isomer shift comes out as +2.13 mm/s.", "By Löwdin's projections in the DFT code, Au's d orbitals hold 9.66 electrons, and dxy + dx²−y² − (dxz + dyz)/2 − dz² is +0.02, with z along the axis of Vzz. These counts move charge from anions to cations, so they compare only between sites with like neighbours, and to about 0.03 electron. A positive imbalance makes Vzz more positive, but uneven p orbitals, which aren't counted, often outweigh it.", "The isomer shift is against a source in Pt, from the density at the nucleus by a straight line that is fitted to the measured shifts of 12 sites. It misses those by nearly a fifth of their range, so the shift isn't given as a value."]}, "run_times": {"this_property": ["r²SCAN single point with electric field gradients (6 atoms, 15×15×15 k-mesh): 28 s on 4 vCPUs (Intel Xeon).", "r²SCAN single point with electric field gradients on a coarser k-mesh as a check (6 atoms, 12×12×12 k-mesh): 13 s on 4 vCPUs (Intel Xeon).", "r²SCAN single point (6 atoms, 9×9×9 k-mesh): 19 s on 4 vCPUs (Intel Xeon).", "Together these used 4.0 vCPU-minutes."]}}